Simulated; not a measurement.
{"formula": "NiMnTe3", "space_group": "R-3", "property": "magnetic ground state among collinear orders", "method": {"name": "r²SCAN", "program": "dft", "known_error": "On metals of V to Ni other than oxides and halides in our tests, it told rightly whether a magnet has a net moment or is an antiferromagnet in 82 of 96, made strong magnets' net moments 14% too large on average, and gave moments to 13 of 22 that have no magnetic order. Its competing phases and elements may have used any of our builds. Put on one zero, their energies agreed within 0.13 meV per atom in nine of ten, but about one magnetic run in fifty ended in another state."}, "notes": ["The moments are spins alone, and a site's is that within a sphere whose radius is about 0.4 of its atom's shortest bond.", "The values with spin–orbit coupling rest on a further run, with no atom moved and the spins started along c. All the others leave it out.", "Plain r²SCAN's moments in the antiferromagnetic metals that we tested were about right where the measured ones are large, but 1 to 2 μB too high where those are about 2 μB or less. Plain r²SCAN also gives moments, small or large, to many metals that have no magnetic order."], "caution": "Some of these results are doubtful; see the notes after them.", "structure": {"cell": {"a": 6.86, "c": 17.535}, "sites": [["Ni", "6c", 0, 0, 0.1598], ["Mn", "6c", 0, 0, 0.3463], ["Te", "18f", 0.0149, 0.3231, 0.7526]], "relaxed_in": "r²SCAN", "starting_structure": "a calculated one from the Alexandria database"}, "values": {"magnetic_order": "antiferromagnetic", "kind_of_order_is_decided_in_this_method": false, "net_moment_μB_per_formula_unit": 0.0, "site_moments_μB": {"Ni": [0.48, -0.48], "Mn": [3.91, -3.91], "Te": [0.06, -0.06]}, "with_spin_orbit": {"sizes_of_spin_moments_μB": {"Ni": 0.53, "Mn": 3.92}}, "without_it_on_the_same_k_points": {"sizes_of_spin_moments_μB": {"Ni": 0.52, "Mn": 3.91}}, "list_of_orders": [{"order": "parallel spins on Mn with Ni opposed (0.4 μB on Ni)", "energy_meV_per_magnetic_atom": -1.3}, {"order": "the ground state's order (spins opposed in none of the Mn–Mn pairs at 3.97 Å, all at 5.44 Å and all at 7.36 Å)", "energy_meV_per_magnetic_atom": -0.3}, {"order": "parallel spins (0.2 μB on Ni)", "energy_meV_per_magnetic_atom": 0}, {"order": "spins opposed in 1/3 of the Mn–Mn pairs at 3.97 Å, none at 5.44 Å and 2/3 at 7.36 Å", "energy_meV_per_magnetic_atom": 9.7}, {"order": "spins opposed in all of the Mn–Mn pairs at 3.97 Å, none at 5.44 Å and none at 7.36 Å", "energy_meV_per_magnetic_atom": 30}]}, "ground_state": {"method": "r²SCAN", "program": "dft", "energy_above_hull_meV_per_atom": 124}, "notes_on_the_results": {"notes": ["By their coarse meshes of k-points, the list's energies can be several meV off.", "The magnetic order is undecided, since the lowest states are too close to rank with confidence. One of them has a net moment of 3.5 μB per formula unit, and the values are for another. Spins are parallel out to 3.99 Å, and opposed in all of the Mn–Mn pairs at 5.39 Å and in none at 6.86 Å. The spins form alternating (001) layers, 5.8 Å apart.", "This is the lowest state found from 22 collinear starts. The list's distances and energies, per Mn, are from rougher runs with fewer k-points, on the structure relaxed from parallel spins. With the two compared states relaxed and with the full k-points, this state lies 3.2 meV per Mn below the state whose large Mn spins are parallel. The list leaves out further states, from +15.8 up.", "The Mn ions lie on a symmetry axis and, by a rough count from the net moment, may have their d level partly filled. Uniform strains that split it led to no clearly lower state, but no run started from a Jahn–Teller distortion that alternates from ion to ion. So r²SCAN could have missed a gap that needs such a distortion, or an order of the orbitals or charges."]}}